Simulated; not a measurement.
{"formula": "As2Se3", "space_group": "P-1", "property": "effective masses", "method": {"name": "r²SCAN+rVV10 without spin–orbit coupling or phonons, as the bare bands' conductivity masses, averaged over each edge's carriers at 300 K", "program": "The DFT code and BoltzTraP2 26.3.1", "known_error": "In our tests against HSE06 with spin–orbit coupling, r²SCAN's mean masses were 8% off for the electrons of 12 semiconductors and 13% off for the holes of nine, which were mostly too light."}, "notes": ["A carrier's mass is the harmonic mean over directions.", "The distance to the next band is the least at one k-point, among the states within 0.1 eV of the edge.", "Coordinates of k are in the reciprocal axes of the conventional cell.", "The remaining notes are on the crystal's structure and ground state.", "The gap in r²SCAN+rVV10 is typically 20 to 30% too narrow, by our tests."], "structure": {"cell": {"a": 6.063, "b": 9.103, "c": 10.547, "alpha": 102.12, "beta": 102.63, "gamma": 89.73}, "sites": [["As", "2i", 0.0573, 0.1292, 0.1643], ["As", "2i", 0.1786, 0.8173, 0.3373], ["As", "2i", 0.3925, 0.6878, 0.6667], ["As", "2i", 0.3942, 0.3701, 0.8275], ["Se", "2i", 0.0545, 0.2848, 0.8804], ["Se", "2i", 0.0854, 0.0779, 0.3829], ["Se", "2i", 0.2316, 0.3792, 0.2438], ["Se", "2i", 0.2604, 0.4275, 0.6104], ["Se", "2i", 0.3219, 0.7824, 0.8853], ["Se", "2i", 0.4955, 0.881, 0.2551]], "relaxed_in": "r²SCAN+rVV10", "starting_structure": "a guess, made by putting other elements into another crystal's structure, and relaxing or resizing it with learned potentials"}, "values": {"electron_mass_mₑ": 0.62, "electron_masses_by_direction_mₑ": {"at 12° from c": 0.32, "at 24° from [111]": 0.81, "at 24° from [1−10]": 2.2}, "electron_mass_within_layers_mₑ": 0.95, "electron_density_of_states_mass_mₑ": 1.3, "effective_density_of_conduction_states_at_300_K_per_cm3": 3.6e+19, "conduction_bottom_at": "near k = (0.36, −0.39, 0)", "distance_to_the_next_conduction_band_eV": 0.23, "hole_mass_mₑ": 0.98, "hole_masses_by_direction_mₑ": {"at 2° from [101]": 0.56, "at 12° from the normal to the ac plane": 1.1, "at 21° from a": 2.8}, "hole_mass_within_layers_mₑ": 1.4, "hole_density_of_states_mass_mₑ": 1.3, "effective_density_of_valence_states_at_300_K_per_cm3": 3.7e+19, "valence_top_at": "Γ", "distance_to_the_next_valence_band_eV": 0.27}, "measured": ["Measured on As2Se3 (phase not stated): electron mass 0.36 m_e."], "ground_state": {"method": "r²SCAN+rVV10", "program": "dft", "energy_above_hull_meV_per_atom": 21, "magnetic_order": "none"}, "notes_on_the_results": {"notes": ["The remaining notes are on the crystal's structure and ground state.", "The crystal lies 21 meV per atom above another structure of this formula, a measured one (COD 9011471) in space group P2_1/c."]}, "run_times": {"this_property": ["r²SCAN+rVV10 single point with band energies, 6 runs (20 atoms, 24 k-points): from 10 s (bands at 1 k-point) to 69 s (bands at 320 k-points) on 16 vCPUs (AMD EPYC), summing to 4.7 min.", "BoltzTraP2, band interpolation and Boltzmann transport (20 atoms, 6 bands, 571 irreducible k-points): 8 s on 4 vCPUs (AMD EPYC).", "Together these used 75 vCPU-minutes."]}}